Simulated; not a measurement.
{"formula": "C10H10O3", "space_group": "P-1", "property": "relaxed structure and formation energy", "method": {"name": "r²SCAN+rVV10", "program": "dft", "known_error": "On molecular and organic crystals with hydrogen in our tests, none with a Hubbard U, it put 14 formation energies 0.1 eV per atom below their measured enthalpies, and made volumes 5% too small, on average. Its competing phases and elements may have used any of our builds. Put on one zero, their energies agreed within 0.13 meV per atom in nine of ten, but about one magnetic run in fifty ended in another state."}, "notes": ["The hull is built from a list of measured and predicted phases of these elements, in the same method. Most of those were relaxed by a learned potential and then loosely by DFT, which in a few left the potential's cell as it was.", "The formation energy leaves out zero-point energy, which matters with so much hydrogen.", "The cohesive energy is relative to free atoms, and not to free molecules.", "An organic compound can lie far above the hull and still keep, since its bonds change only over high barriers.", "The groups are judged by their atoms' distances, and leave out bonds to metals.", "A label such as C1 counts that element's sites, in the structure's order.", "The formation energy is relative to graphite, H₂ molecules and O₂ molecules.", "Our list of phases has no other structure of this formula, so none was compared.", "In a crystal of molecules, the gap in r²SCAN+rVV10 was typically 35 to 45% narrower than by G₀W₀ in our tests."], "structure": {"cell": {"a": 4.683, "b": 8.117, "c": 11.481, "alpha": 110.32, "beta": 91.41, "gamma": 96.2}, "sites": [["C", "2i", 0.0166, 0.0231, 0.2556], ["C", "2i", 0.0728, 0.1023, 0.6898], ["C", "2i", 0.1361, 0.9868, 0.854], ["C", "2i", 0.2432, 0.5031, 0.14], ["C", "2i", 0.2595, 0.1577, 0.3048], ["C", "2i", 0.3038, 0.232, 0.7412], ["C", "2i", 0.3255, 0.6762, 0.5521], ["C", "2i", 0.3653, 0.1156, 0.9066], ["C", "2i", 0.4278, 0.1887, 0.409], ["C", "2i", 0.4514, 0.2394, 0.8507], ["H", "2i", 0.0434, 0.8973, 0.3929], ["H", "2i", 0.0626, 0.4192, 0.0791], ["H", "2i", 0.0702, 0.8909, 0.8977], ["H", "2i", 0.0961, 0.4901, 0.587], ["H", "2i", 0.18, 0.5587, 0.2353], ["H", "2i", 0.3119, 0.2421, 0.2507], ["H", "2i", 0.3674, 0.3265, 0.6966], ["H", "2i", 0.3915, 0.1123, 0.4693], ["H", "2i", 0.4235, 0.4271, 0.1376], ["H", "2i", 0.482, 0.1252, 0.9919], ["O", "2i", 0.1713, 0.6535, 0.4568], ["O", "2i", 0.2732, 0.58, 0.6231], ["O", "2i", 0.3227, 0.6398, 0.0909]], "relaxed_in": "r²SCAN+rVV10", "before_relaxation": {"source": "a measured one from the Crystallography Open Database", "space_group": "P-1", "cell": {"a": 4.845, "b": 8.348, "c": 11.808, "alpha": 109.01, "beta": 91.84, "gamma": 99.28}, "sites": [["C", "2i", 0.0145, 0.0229, 0.2551], ["C", "2i", 0.079, 0.102, 0.6934], ["C", "2i", 0.1352, 0.9864, 0.85], ["C", "2i", 0.2333, 0.5048, 0.1376], ["C", "2i", 0.2598, 0.158, 0.3057], ["C", "2i", 0.3084, 0.2298, 0.7438], ["C", "2i", 0.3291, 0.6771, 0.5558], ["C", "2i", 0.3631, 0.1141, 0.9016], ["C", "2i", 0.4256, 0.1858, 0.4037], ["C", "2i", 0.4526, 0.2375, 0.8496], ["H", "2i", 0.0166, 0.9011, 0.3771], ["H", "2i", 0.0714, 0.4292, 0.0885], ["H", "2i", 0.0794, 0.9042, 0.8862], ["H", "2i", 0.1276, 0.5054, 0.5825], ["H", "2i", 0.1867, 0.5514, 0.2188], ["H", "2i", 0.3052, 0.2341, 0.2637], ["H", "2i", 0.3671, 0.311, 0.7072], ["H", "2i", 0.3834, 0.1141, 0.4492], ["H", "2i", 0.3827, 0.4414, 0.1359], ["H", "2i", 0.4584, 0.1177, 0.9723], ["O", "2i", 0.1802, 0.6655, 0.4618], ["O", "2i", 0.2696, 0.5759, 0.615], ["O", "2i", 0.3212, 0.642, 0.0921]]}}, "values": {"formation_energy_eV_per_atom": -0.279, "energy_above_hull_meV_per_atom": 195, "cohesive_energy_eV_per_atom": 5.02, "band_gap_eV": 2.39, "gap_is_direct": false, "least_direct_gap_eV": 2.51, "density_g_per_cm3": 1.46, "volume_Å3_per_atom": 8.82, "magnetic_order": "none", "covalent_groups_of_non_metals_per_formula_unit": {"C10H10O3": 1}, "dimensions_of_bonding": 0, "is_polar": false, "nearest_neighbours_Å": {"H–O": 1.02, "C–H": 1.08, "C–O": 1.24, "C–C": 1.35}, "neighbours": {"C1": "3 C (1 at 1.40, 1 at 1.41 and 1 at 1.44 Å)", "C2, C3, C5, C6, C8 and C9": "1 H at 1.08 to 1.09 Å and 2 C at 1.35 to 1.45 Å (C–C–C 119 to 127°)", "C4": "3 H at 1.09 Å and 1 O at 1.43 Å", "C7": "2 O at 1.24 and 1.32 Å and 1 C at 1.45 Å", "C10": "1 O at 1.35 Å and 2 C at 1.40 Å", "H1, H2, H3, H5, H6, H7, H8, H9 and H10": "1 C at 1.08 to 1.09 Å", "H4": "1 O at 1.02 Å, facing 1 O at 1.56 Å (O–H···O 174°)", "O1": "1 C at 1.24 Å", "O2": "1 H at 1.02 Å and 1 C at 1.32 Å", "O3": "2 C at 1.35 and 1.43 Å (117° apart)"}, "lowest_mixture_of_other_formulas": [{"formula": "H2O", "space_group": "R-3", "share_of_atoms": 0.391, "formation_energy_eV_per_atom": -1.067, "structure_is_from": "the Materials Project"}, {"formula": "C", "share_of_atoms": 0.391}, {"formula": "CH4", "space_group": "I-43m", "share_of_atoms": 0.217, "formation_energy_eV_per_atom": -0.258, "structure_is_from": "the Materials Project"}], "energy_above_that_mixture_meV_per_atom": 195}, "measured": ["Measured at 298 K: a = 4.845 Å, b = 8.348 Å, c = 11.808 Å, α = 109.01°, β = 91.84° and γ = 99.28° (Yang et al., Acta Crystallographica E, 2006; COD 2210917). The relaxed volume is 8.5% smaller. In the measured cell, the relaxed fractional coordinates put every atom but H within 0.10 Å of its measured place, and every H within 0.25 Å. A measured place of H is often rough, above all where it was found with X-rays, which hardly see H and put it too near the atom that it is bonded to.", "Measured: volume 9.52 Å³/atom (100 K, diffraction).", "Measured: volume 9.65 Å³/atom (298 K, diffraction)."], "notes_on_the_results": {"notes": ["DFT reaches this structure both by itself and after a learned potential has taken the relaxation's first steps. No distortion of lower symmetry was looked for, except any that an order of spins or orbitals brings, so the crystal may be unstable against one.", "Its volume ends 9% smaller than in the measured structure from which it began. The calculation leaves out thermal and zero-point expansion.", "The strongest bonds, judged by their lengths, form separate C₁₀H₁₀O₃ groups, and the shortest contact between those is H–O at 1.56 Å. Between atoms other than H it is O–O at 2.57 Å.", "No moments survive from a start with parallel spins.", "The band gap is indirect, from the zone-boundary point k = (0.5, −0.5, 0.5) to the zone-boundary point k = (0, 0.5, 0). The least direct gap lies at the zone-boundary point k = (0.5, −0.5, 0.5). Here k is in the reciprocal axes of the conventional cell."]}, "run_times": {"relaxation_and_ground_state": ["The learned potential PET-MAD, first guess at the structure, which DFT may not use (46 atoms): 30 s on 4 vCPUs (AMD EPYC).", "r²SCAN+rVV10 single point, 2 runs (46 atoms, 24 k-points, spin-polarised): 7 to 8 s each on 16 vCPUs (AMD EPYC).", "r²SCAN+rVV10 relaxation, 5 runs (46 atoms): from 8 s (24 k-points, 2 steps) to 22 s (24 k-points, 14 steps) on 16 vCPUs (Intel Xeon), summing to 78 s.", "r²SCAN+rVV10 single point with band energies, 3 runs (46 atoms, 30 k-points): from 11 s (bands at 125 k-points) to 14 s (bands at 59 k-points) on 16 vCPUs, summing to 37 s.", "Together these used 37 vCPU-minutes."]}}